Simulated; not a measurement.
{"formula": "Sc3MnRu4", "space_group": "P4/mmm", "property": "electric field gradients and quadrupole couplings", "method": {"name": "r²SCAN", "program": "dft", "known_error": "In our tests on 74 crystals, none a known magnet or with a U, 83 quadrupole couplings lay typically 10% from the measured ones, but small ones can be far off, and in four salts with nearly degenerate d orbitals Fe's Mössbauer splittings were mostly 1.6 to 3 times too large."}, "notes": ["The gradients are for atoms at rest. Vzz is the tensor's principal value of largest size. A coupling is the size of eQVzz/h, for the isotope's tabulated quadrupole moment Q (Stone, IAEA, INDC(NDS)-0833, 2021). A site's number counts its element's sites in the structure's order.", "The gradients are those of the magnetic state, whose order, uneven filling of the orbitals or slight distortion can give a site a gradient or an asymmetry that the structure's symmetry forbids. Where it makes a site's atoms differ, the largest is given. An NQR line leaves out the hyperfine field of that order, which would split it.", "The remaining notes are on the crystal's structure and ground state.", "r²SCAN can give a metal moments that are too large, or that the real one lacks, and can choose the wrong order."], "caution": "Some of these results are doubtful; see the notes after them.", "structure": {"cell": {"a": 3.15, "c": 12.536}, "sites": [["Sc", "1a", 0, 0, 0], ["Sc", "2g", 0, 0, 0.2545], ["Mn", "1b", 0, 0, 0.5], ["Ru", "2h", 0.5, 0.5, 0.1291], ["Ru", "2h", 0.5, 0.5, 0.3889]], "relaxed_in": "r²SCAN", "starting_structure": "a calculated one from the Alexandria database"}, "values": {"sites": {"Sc1": {"Vzz_1e21_V_per_m2": -0.19, "asymmetry": 0.63, "Vzz_axis": "along c", "isotope": "45Sc", "quadrupole_coupling_size_MHz": 1.02, "highest_NQR_line_MHz": 0.209}, "Sc2": {"Vzz_1e21_V_per_m2": -0.26, "asymmetry": 0.8, "Vzz_axis": "along c", "isotope": "45Sc", "quadrupole_coupling_size_MHz": 1.4, "highest_NQR_line_MHz": 0.279}, "Mn": {"Vzz_1e21_V_per_m2": -0.76, "asymmetry": 0.47, "isotope": "55Mn", "quadrupole_coupling_size_MHz": 6.09, "highest_NQR_line_MHz": 1.76}, "Ru1": {"Vzz_1e21_V_per_m2": 1.89, "asymmetry": 0.03, "isotope": "101Ru", "quadrupole_coupling_size_MHz": 21.0, "highest_NQR_line_MHz": 6.29}, "Ru2": {"Vzz_1e21_V_per_m2": -1.91, "asymmetry": 0.34, "isotope": "101Ru", "quadrupole_coupling_size_MHz": 21.3, "highest_NQR_line_MHz": 6.25}}}, "ground_state": {"method": "r²SCAN", "program": "dft", "energy_above_hull_meV_per_atom": 28, "magnetic_order": "antiferromagnetic"}, "notes_on_the_results": {"notes": ["At Sc1, a coarser mesh of k-points changes the gradient by 25%.", "At Sc2, a coarser mesh of k-points changes the gradient by 12%.", "At Mn, Ru1 and Ru2, a coarser mesh of k-points may change the gradient by up to a quarter, or by 0.04 × 10²¹ V/m² where it is small."]}, "run_times": {"this_property": ["r²SCAN single point with electric field gradients, 2 runs (16 atoms, spin-polarised): 30 s (360 k-points) and 57 s (784 k-points) on 16 vCPUs (AMD EPYC)."]}}